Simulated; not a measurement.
{"formula": "Si2SeS3", "space_group": "Cm", "property": "point defect", "of": {"defect": "S vacancy", "site": ["S", "2a", 0.8865, 0, 0.1012]}, "method": {"name": "r²SCAN+rVV10 supercell at one k-point, searched from several starting structures in PBEsol, corrected for its size, and set against HSE06's band edges", "program": "VASP 6.6.1, with our DFT code for the band edges and the permittivity, and pydefect 0.10.1 for the correction", "known_error": "Seven anion vacancies' levels were 0.6 eV from measured ones on average; formation energies were 0.5 eV off for Schottky and Frenkel pairs, nearly all in halides, and a like calculation of neutral oxygen vacancies was 0.8 eV off."}, "notes": ["Charges from +2 to −2 were calculated, in a supercell of 48 atoms whose images lie 11.2 Å apart. There, at one mean-value k-point, away from Γ, VASP relaxed 15 defect structures with PBEsol, and then, with r²SCAN+rVV10, the best at each charge that the defect held. A relaxation stops, often at its first step in the second functional, once it is predicted to gain under 4 meV more in the first or 8 meV in the second, and that gain is counted. One that runs out of steps may have up to 50 meV left. The size correction (after Kumagai and Oba) uses a static permittivity of 3.7 to 8.0 by axis. Of three sites it is on the one that is lowest at a charge of +2, by 0.05 and 0.26 eV in PBEsol. Its other charges were started only there, and on another site its levels may differ.", "The remaining notes are on the crystal's structure and ground state.", "The gap in r²SCAN+rVV10 is typically 20 to 30% too narrow, by our tests."], "caution": "Some of these results are doubtful; see the notes after them.", "values": {"host_band_gap_eV": 3.49, "stable_charges": [0, -1], "transition_levels": [{"charges": "0/-1", "above_valence_band_eV": 3.19, "below_conduction_band_eV": 0.3}], "formation_energy_with_fermi_level_at_valence_band_top_eV": {"0": 1.55, "-1": 4.75, "-2": 8.63}, "formation_energy_with_fermi_level_in_mid_gap_eV": 1.55, "growth_for_these_energies": {"favours_the_defect": "most", "chemical_potentials_from_elements_at_0_K_eV": {"S": -1.13}, "in_equilibrium_with": ["the phases into which the crystal would decompose, in its place", "elemental Si", "solid SiS₂ from the Materials Project"]}, "opposite_growth": {"chemical_potentials_from_elements_at_0_K_eV": {"S": -0.37}, "in_equilibrium_with": ["the phases into which the crystal would decompose, in its place", "elemental Se", "solid SiS₂ from the Materials Project", "solid SiSe₂ (structure by analogy)"], "adds_to_formation_energy_eV": 0.76}, "unpaired_electrons": {"0": 0, "-1": 1}, "capture_of_a_carrier": {"charge_before": -1, "captures": "hole", "zero_phonon_line_eV": 3.19, "relaxation_energy_eV": 0.62, "mean_phonon_energy_meV": 29, "huang_rhys_factor": 21.3, "classical_barrier_to_nonradiative_capture_eV": 2.69, "emission_peak_if_radiative_eV": 2.58, "emission_width_at_300_K_eV": 0.44}}, "structure": {"cell": {"a": 11.173, "b": 5.597, "c": 5.618, "beta": 119.97}, "sites": [["Si", "4b", 0, 0.2472, 0], ["Se", "2a", 0.3722, 0, 0.6461], ["S", "2a", 0.1181, 0, 0.9115], ["S", "2a", 0.6164, 0, 0.3186], ["S", "2a", 0.8865, 0, 0.1012]], "relaxed_in": "r²SCAN+rVV10", "starting_structure": "a calculated one from the Open Quantum Materials Database"}, "ground_state": {"method": "r²SCAN+rVV10", "program": "our DFT code", "energy_above_hull_meV_per_atom": 13, "magnetic_order": "none"}, "notes_on_the_results": {"notes": ["Aligned by the mean electrostatic potential, HSE06's valence-band top lies 0.41 eV below r²SCAN+rVV10's, and its conduction-band bottom 0.29 eV above r²SCAN+rVV10's, whose gap is 2.79 eV with the supercell's settings. Unless it is said below, a deep level stays put while those edges move, so its depth changes by that edge's shift.", "No positive state was found to be stable in the gap (though the crossing (+2/0) lies only 0.50 eV inside the valence band).", "At a charge of 0, its 2 nearest Si (at first 2.14 Å away) move by under 0.05 Å on average. At a charge of −1, with one unpaired electron and 68% of the atoms' spin on two Si and one Se, its 2 nearest Si (at first 2.14 Å away) move about 0.2 Å inwards.", "At a charge of −2 it or the atoms near it can rearrange, but the best such structure that was found misses being stable by 0.40 eV where it comes nearest: its 2 nearest Si (at first 2.14 Å away) move about 0.5 Å inwards.", "These energies put the crystal 13 meV per atom above its competing phases of other formulas, which is within the functional's error, so it is taken as level with them, which narrows the chemical potentials' range or fixes them.", "At a charge of −1 the defect can capture a hole from the valence-band top, which frees 3.19 eV. The atoms then move, by 4.7 amu^½ Å in mass-weighted distance, and give 0.62 eV to phonons, so the emission peaks at 2.58 eV. Of that relaxation, 0.09 eV is the correction for the cell's size, mostly for the ions' polarisation beyond it. The motion and its forces are only those within the cell. By the forces that set off that motion, the phonons' mean energy is 29 meV, and so the Huang–Rhys factor is 21. That makes the band 0.31 eV wide at half its height in the cold, and 0.44 eV at 300 K. The two states' parabolas cross 2.7 eV up, which is the classical barrier to capture without light. Any error in HSE06's gap passes into these energies. Stiff modes rule the phonons' mean energy, so the Huang–Rhys factor is a lower bound. In our tests in GaN, this method's emission peaks were 0.15 to 0.9 eV too low.", "These numbers aren't settled, and are only for information. With the Fermi level at the valence-band top, the formation energy came out at 2.54 eV at a charge of +2.", "The size correction reaches 1.7 eV, so the energy at a charge of −2 is less sure. HSE06 often makes so wide a gap too narrow, by a few tenths of an eV or, in the widest, by over 2 eV, so levels may lie further from one edge or both than is given, and one just inside the true gap may be missed. The edges' error also passes into the formation energies of charged states, and of those with a shallow or localised carrier."]}, "run_times": {"this_property": ["Our DFT code, r²SCAN single point, 2 runs (6 atoms): 8 s (4×4×4 k-mesh) and 14 s (245 k-points) on 4 vCPUs (AMD EPYC).", "Our DFT code, r²SCAN single point with band energies, 4 runs (6 atoms): from 8 s (4×4×4 k-mesh, bands at 10 k-points) to 18 s (4×4×4 k-mesh, bands at 132 k-points) on 4 vCPUs (AMD EPYC), summing to 46 s.", "Our DFT code, HSE06 single point with band energies (6 atoms, 4×4×4 k-mesh, bands at 2 k-points): 34 s on 16 vCPUs (AMD EPYC).", "Our DFT code, r²SCAN DFPT Γ-point phonons, permittivity and Born charges with their ground state (6 atoms, 4×4×4 k-mesh, further k-points of its own for the field's response): 16 s on 16 vCPUs (AMD EPYC).", "pydefect, finite-size charge corrections, 16 runs: 2 to 3 s each on 4 vCPUs (Intel Xeon), summing to 33 s.", "Its runs, timed or not, include those on the perfect crystal, and any on an element, but not those behind its hull of competing phases."]}}